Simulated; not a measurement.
{"property": "migration barrier of a dopant or an impurity", "host": "BN", "host_structure": "hexagonal", "guest": "Cl", "defect": "interstitial Cl", "charge": -1, "unpaired_electrons": 0, "choice_of_charge": "A rough first look in r²SCAN tried the charges +1 and −1. This one was taken as the lowest of those over part of the gap. It needn't be the stable one at a given Fermi level.", "definition": "The highest point of the lowest path that was found on which the guest can travel without end in at least one direction, counted from the defect's lowest form (a form is a relaxed local minimum), at a fixed charge and spin. As for diffusion in equilibrium, the path needn't pass through that form, though a guest that starts there has to get out of it first. The guest may take a host atom's site while that atom stays beside it (within 3.3 Å for the lowest form, unless the path has a lower one, and about 4.7 Å on the way, or 0.3 Å more in the larger cell). It leaves out the energy to form the defect, and any trapping at others.", "method": "Plane-wave PAW DFT in our DFT code, on the host's measured lattice (Wyckoff, Crystal Structures, volume 1, 1963), with the supercell fixed and all atoms free, but for one far atom in each layer, whose two coordinates along the layer were fixed to keep the layers in register. Forms were relaxed from many starts and joined by climbing-image elastic bands, in r²SCAN at 420 eV, in 128 sites with one mean-value k-point. The search then went on from its low forms and hops in 432 sites with the Γ point. In all it took 63 relaxations and 33 bands in r²SCAN. r²SCAN's barrier is from single points on the deciding structures, at 520 eV with one mean-value k-point. HSE06's adds to each of those the change from r²SCAN to HSE06 in the 128-site cell, where both relaxed the forms and the bands. HSE06 had no search of its own. The barrier has no spin polarisation. Single points at 420 eV, with the searches' k-points, then tested the lowest form and the highest saddle against r²SCAN's triplet and, if that lay under 2.5 eV above, against a start with opposite spins. Warnings about magnetism can come from those. A charged cell has a uniform background, and no correction, which would nearly cancel in a barrier. There is no zero-point, thermal, spin–orbit or added dispersion term.", "known_errors": "Against measured barriers of interstitials, r²SCAN missed 13 in covalent semiconductors, mostly silicon, by 0.11 eV on average (at worst 0.75 too low); 5 of H, Li and He in TiO₂, SnO₂ and In₂O₃ by 0.42 eV on average (at worst 1.15 too low); and 10 loosely measured ones, most in nitrides, by 0.43 eV on average (at worst 1.15 too low). HSE06 did about as well. None was of a halogen or in HfO₂, ZrO₂ or Al₂O₃, and a measured barrier can include trapping or be along a harder direction. The search can miss a lower form or path. A second one, with other random starts and twice the effort, moved 3 of 97 barriers by over 0.1 eV. VASP, on the same structures, came within 0.02 eV of 18 r²SCAN barriers of closed-shell defects in hosts with a gap, on average, and 0.11 at worst.", "migration_barrier_eV": {"r2SCAN": 0.24, "HSE06": 0.27}, "r2SCAN_barrier_is_for_travel": "within the (0 0 1) plane", "directions": {"about": "These are r²SCAN's as relaxed, and those by extent count from form A. Directions and planes are in the conventional cell, and stand for their equivalents, which together may span more dimensions than one path does. All but the lowest had a lighter search, and so are upper bounds.", "r2SCAN_barriers_by_extent_of_travel_eV": {"within the (0 0 1) plane": 0.24}}, "path": {"about": "Structures and energies here are r²SCAN's as relaxed, before the final single points, and energies count from form A. A letter stands for all of a form's copies by symmetry, and a hop may be taken either way. Up to five of the lowest forms are listed, with those on the path. Other atoms than those named may lie well off their sites.", "forms": {"A": {"r2SCAN_energy_eV": 0.0, "is": "Cl between the sites. Nearest to the guest are 1 B at 1.95 Å."}, "B": {"r2SCAN_energy_eV": 7.81, "is": "Cl between the sites. Nearest to the guest are 1 N at 1.70 Å."}, "C": {"r2SCAN_energy_eV": 8.81, "is": "Cl between the sites. Nearest to the guest are 1 N at 1.69 Å and 1 B at 1.90 Å."}}, "hops": [{"hop": 1, "between": ["A", "A"], "largest_moves": "Cl by 1.5 Å", "r2SCAN_energies_along_it_eV": [0.0, 0.06, 0.24, 0.06, 0.0], "is_the_highest": true}], "a_sequence_of_hops_that_repeats": [1], "at_the_highest_saddle": "Nearest to the guest are 2 B at 2.26 Å and 2 N at 2.64 Å."}, "r2SCAN_as_relaxed_by_sites_in_the_supercell_eV": {"128": 0.26, "432": 0.24, "128, for the larger cell's form and saddle": 0.26}, "structures": {"about": "The cells are the host's measured ones. The atoms are those within 4.5 Å of the guest, in Å from it, as r²SCAN relaxed them. The saddle needn't lie beside the lowest form.", "space_group": "P6_3/mmc (194)", "conventional_cell_ang": [[2.504, 0.0, 0.0], [-1.252, 2.169, 0.0], [0.0, 0.0, 6.661]], "supercell_ang": [[15.024, 0.0, 0.0], [-7.512, 13.011, 0.0], [0.0, 0.0, 19.983]], "lowest_form": ["Cl 0.00 0.00 0.00", "B 0.00 0.00 1.95", "N 0.00 0.00 -2.58", "N -1.29 0.75 2.23", "N 0.00 -1.48 2.23", "N 1.29 0.75 2.23", "B 0.00 -1.43 -2.29", "B -1.24 0.72 -2.29", "B 1.24 0.72 -2.29", "B -1.24 -2.17 2.01", "B 1.24 -2.17 2.01", "B -2.50 0.02 2.01", "B 2.50 0.02 2.01", "B -1.26 2.16 2.01", "B 1.26 2.16 2.01", "N -1.25 -2.16 -2.15", "N 1.25 -2.16 -2.15", "N -2.50 0.00 -2.15", "N 2.50 0.00 -2.15", "N 1.25 2.17 -2.15", "N -1.25 2.17 -2.15", "N -2.50 -1.44 1.94", "N 2.50 -1.44 1.94", "N 0.00 2.89 1.94", "B -2.50 -1.44 -2.07", "B 2.50 -1.44 -2.07", "B 0.00 2.89 -2.07", "N -1.25 -3.62 1.84", "N 1.25 -3.62 1.84", "N -3.76 0.73 1.84", "N -2.51 2.90 1.84", "N 3.76 0.73 1.84", "N 2.51 2.90 1.84", "B -1.25 -3.60 -1.96", "B 1.25 -3.60 -1.96", "B -3.74 0.72 -1.96", "B 3.75 0.72 -1.96", "B -2.49 2.89 -1.96", "B 2.50 2.89 -1.96"], "highest_saddle": ["Cl 0.00 0.00 0.00", "B 0.00 0.68 -2.16", "B 0.00 -0.68 2.16", "N 0.00 -0.77 -2.52", "N 0.00 0.77 2.52", "N 1.26 1.44 -2.17", "N 1.26 -1.44 2.17", "N -1.26 -1.44 2.17", "N -1.26 1.44 -2.17", "B 1.24 -1.46 -2.22", "B 1.24 1.46 2.21", "B -1.24 -1.46 -2.21", "B -1.24 1.46 2.21", "B 2.50 0.72 -2.05", "B 2.50 -0.72 2.05", "B -2.50 -0.72 2.05", "B -2.50 0.72 -2.05", "N 2.50 -0.73 -2.08", "N 2.50 0.73 2.08", "N -2.50 0.73 2.08", "N -2.50 -0.73 -2.08", "B 1.25 -2.87 1.97", "B 1.25 2.87 -1.97", "B -1.25 -2.87 1.97", "B -1.25 2.87 -1.97", "N 1.25 -2.90 -2.02", "N 1.25 2.90 2.02", "N -1.25 -2.90 -2.02", "N -1.25 2.90 2.02", "N 0.00 -3.60 1.90", "N 0.00 3.60 -1.90", "B 0.00 -3.62 -1.95", "B 0.00 3.62 1.95", "N 3.75 1.44 -1.87", "N 3.75 -1.44 1.87", "N -3.75 -1.44 1.87", "N -3.75 1.44 -1.87", "B 3.74 -1.45 -1.89", "B 3.74 1.45 1.89", "B -3.74 1.45 1.89", "B -3.74 -1.45 -1.89"]}, "warnings_in_any_run_including_those_set_aside": {"cutoff_below_recommended": "The cutoff of 420 eV is below the recommended 500 eV.", "neb_end_point": "The last end point has a residual force of 1.43 eV/Å, so the barrier from this end point is underestimated.", "lost_moment": "An atom or the cell lost its initial magnetic moment."}, "run_times": ["a first look at one charge, with several r²SCAN relaxations side by side, in our DFT code (129 atoms): 140 s on 16 vCPUs (AMD EPYC).", "a stretch of the search, which is many r²SCAN relaxations and elastic bands, in our DFT code, 2 runs (129 to 433 atoms): 3,954 to 5,361 s each on 16 vCPUs (AMD EPYC).", "r²SCAN single point, in our DFT code, 2 runs (129 atoms): 15 to 21 s each on 16 vCPUs (AMD EPYC).", "r²SCAN single point, at the higher cutoff and on the finer mesh, in our DFT code, 2 runs (433 atoms): 83 to 93 s each on 16 vCPUs (AMD EPYC).", "relaxations in r²SCAN and then in HSE06, in our DFT code (129 atoms): 73 s on 16 vCPUs (AMD EPYC).", "elastic bands in r²SCAN and then in HSE06, with their ends' relaxations, in our DFT code (129 atoms): 236 s on 16 vCPUs (AMD EPYC).", "HSE06 single point, in our DFT code (129 atoms): 47 s on 16 vCPUs (AMD EPYC).", "r²SCAN single points that test a closed shell against spin-polarised states, in our DFT code, 3 runs (129 to 433 atoms): 42 to 268 s each on 16 vCPUs (AMD EPYC)."]}